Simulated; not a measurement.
{"formula": "La3NpP2N8", "space_group": "P-3m1", "property": "effective masses", "method": {"name": "r²SCAN without spin–orbit coupling or phonons, as the bare bands' conductivity masses, averaged over each edge's carriers at 300 K", "program": "The DFT code and BoltzTraP2 26.3.1", "known_error": "We have no test on magnets or on bands as narrow as its electrons', whose masses depend strongly on the functional, and whose real carriers often hop as small polarons."}, "notes": ["A carrier's mass is the harmonic mean over directions.", "The distance to the next band is the least at one k-point, among the states within 0.1 eV of the edge.", "The moments are held in their order, which a real crystal may have lost at 300 K. Another order, even of nearly the same energy, can halve or double a heavy mass.", "Values are capped at 50 mₑ. A heavier mass is only rough, and the interpolation's noise can make it far too light.", "In reality an actinide's 5f bands are much changed by spin–orbit coupling and by correlation, which are left out, so the figures for any edge that is made of them are only a rough guide.", "The remaining notes are on the crystal's structure and ground state.", "A partly filled 5f shell has several states in r²SCAN, and a calculation can end in one that is up to 0.1 eV per atom above the lowest, with another gap and another ranking of the magnetic orders.", "The ground state's moments on neptunium are the spins alone, without the orbital moments that spin–orbit coupling brings. The real moments on neptunium, and their order, may be quite different, or they may vanish.", "r²SCAN puts the filled 5f levels of neptunium too high and the empty ones too low, so the real gap may be much wider than r²SCAN's.", "The ground state's two gaps alone don't show whether spin–orbit coupling has inverted the bands.", "With spin–orbit coupling a gap in r²SCAN is usually too narrow, unless the bands are inverted, so it needn't be nearer the real one than the gap without.", "r²SCAN can choose the wrong magnetic order, or give one to a crystal that really has none."], "caution": "Some of these results are doubtful; see the notes after them.", "structure": {"cell": {"a": 5.63, "c": 7.103}, "sites": [["La", "1a", 0, 0, 0], ["La", "2d", "1/3", "2/3", 0.3216], ["Np", "1b", 0, 0, 0.5], ["P", "2d", "1/3", "2/3", 0.7862], ["N", "2d", "1/3", "2/3", 0.0106], ["N", "6i", 0.1771, 0.8229, 0.694]], "relaxed_in": "r²SCAN", "starting_structure": "a calculated one from the Alexandria database"}, "values": {"electron_mass_mₑ": 3.7, "electron_masses_by_direction_mₑ": {"in the ab plane": 2.5, "along c": "over 50"}, "electron_density_of_states_mass_mₑ": 7.4, "effective_density_of_conduction_states_at_300_K_per_cm3": 5.1e+20, "distance_to_the_next_conduction_band_of_its_spin_eV": 0.11, "hole_mass_mₑ": 0.73, "hole_masses_by_direction_mₑ": {"in the ab plane": 0.49, "along c": "over 50"}, "hole_density_of_states_mass_mₑ": 1.2, "effective_density_of_valence_states_at_300_K_per_cm3": 3.5e+19, "distance_to_the_next_valence_band_of_its_spin_eV": 0.84}, "ground_state": {"method": "r²SCAN", "program": "dft", "energy_above_hull_meV_per_atom": 26, "magnetic_order": "antiferromagnetic", "kind_of_order_is_decided_in_this_method": false}, "notes_on_the_results": {"notes": ["Spin–orbit coupling, which is left out, takes much of r²SCAN's gap, so the real masses may be far from these, and even several times lighter.", "Electrons: 2.49 mₑ in the ab plane and 330 along c, with a harmonic mean of 3.73. Their density-of-states mass, with all bands and valleys, is 7.44 mₑ. At the edge's own wavevector, the next band of its spin lies 0.22 eV higher. Among the states within 0.1 eV of the edge, that vertical distance falls to about 0.11 eV.", "Holes: 0.49 mₑ in the ab plane and over 58000 along c, with a harmonic mean of 0.73. Their density-of-states mass, with all bands and valleys, is 1.24 mₑ. At the edge's own wavevector, the next band of its spin lies 1.11 eV lower. Among the states within 0.1 eV of the edge, that vertical distance falls to about 0.84 eV.", "The gap of these bands, 0.36 eV, is well under HSE06's, 1.75, so their edges may be other states than the real ones, or have other shapes.", "The magnetic cell is twice as large as the crystal's primitive cell. That folds the bands, so the next band can be the same one, brought from another wavevector.", "The remaining notes are on the crystal's structure and ground state.", "The magnetic order is undecided, since the lowest states are too close to rank with confidence.", "The gap depends on the order: in r²SCAN and on the same k-points, another state, with a net moment of 2.0 μB per formula unit, has a gap that is 0.07 eV narrower."]}, "run_times": {"this_property": ["r²SCAN single point with band energies, 7 runs (28 atoms, 144 k-points, spin-polarised): from 26 s (bands at 1 k-point) to 2.8 min (bands at 320 k-points) on 16 vCPUs (Intel Xeon), summing to 11 min.", "BoltzTraP2, band interpolation and Boltzmann transport (28 atoms, 10 bands, 363 irreducible k-points): 15 s on 4 vCPUs (AMD EPYC).", "Together these used 2.9 vCPU-hours."]}}